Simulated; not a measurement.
{"material": "amorphous Be₀.₆Hf₀.₄O₁.₄ on Ge", "family": "amorphous insulators on silicon, germanium and other cubic channels", "design": {"channel": "Ge", "host": "Be", "guest": "Hf", "share": 0.4, "nitrogen": 0}, "what": "one periodic stack of amorphous Be₀.₆Hf₀.₄O₁.₄ and Ge(001), with two interfaces", "formula": "Be36Hf24Ge88O100", "method": "A stack is periodic, with two abrupt interfaces on Ge(001), and has no native oxide, interlayer, hydrogen or fixed charge. The insulator has just enough extra anions to take the electrons of the faces' cut bonds. The insulator was melted and quenched between the faces by the learned potential PET-MAD, with every mass set to 25 u, under restraints that keep the channel whole, its back bonds free of anions, the anions apart and the film unpolarised. Then r²SCAN relaxed it for up to about eight steps at one k-point, with the channel's inner planes held, and lined up the two sides by the potentials at their atoms. The insulator's edges are medians over 6 cells of the glass alone, which PET-MAD quenched and r²SCAN relaxed. They are from PBE0 with 1/ε∞ of exact exchange, in one snapshot of PET-MAD's zero-point and 300 K vibrations. The channel's edges are HSE06's at r²SCAN's lattice, with the valence edge raised as spin–orbit coupling raises r²SCAN's. The code is our DFT code, but for the channel's lattice and spin–orbit shift and the glass's ε∞, which are VASP's.", "check_against_measurements": {"summary": "This method failed its check, against internal photoemission from one group on 12 channels and photoemission from seven groups on silicon. Between channels, a change in the insulator's conduction edge over the channel's valence edge was 0.68 eV off (root mean square), where 0.5 was allowed and predicting no change gives 0.70. A change of insulator was 0.69 eV off for electrons, against 0.64, and 0.87 for holes, against 0.92. Without silica, both were about twice as far off as predicting no change. Against internal photoemission, the conduction edges of insulators other than silica lay 0.5 eV too low on silicon, on average, and 0.5 eV too high on germanium. Barriers for holes were 0.7 eV too high on average, and Al₂O₃'s and HfO₂'s on silicon 0.9 to 2.3 eV too high. Nine of the alloy channels weren't compared, SiGe among them. The channel's gap, which the barrier for electrons subtracts, is unchecked, as are the density, the permittivity and the bonds.", "properties": {}}, "caveats": ["The potential feels no long-range field, and it sets where the ions near the interface end up, and so the interface's dipole. Melting eight pairs again in r²SCAN moved their mean barriers by up to 0.7 eV, and the standard errors leave that out.", "A stack has a gap if r²SCAN gives it over 0.3 eV at its one k-point. The others are averaged in, and the mean is unsound if they are the majority.", "By our own rule, a cell is partly crystallised if its cations' strongest Bragg peak is over half a perfect crystal's. Glassy ones have 0.15 to 0.4 of it, and some lie between.", "The hybrid's gaps of these glasses can miss those of real films by about 2 eV either way. Silica's is 9.9 eV against a measured 8.9 (Afanas'ev and Stesmans, 2000)."], "this_stack": {"electron_barrier_ev": 3.48, "hole_barrier_ev": 2.853, "r2scan_gap_at_one_k_point_ev": 0.052}, "mean_of_all_stacks": {"electron_barrier_ev": 3.262, "hole_barrier_ev": 3.072, "percent_with_a_gap": 90.0}, "partly_crystallised": false, "strongest_bragg_peak_of_the_cations": 0.164, "mean_atom_of_the_channel_faces": {"bonds_to_insulator_anions": 2.0, "bonds_to_insulator_cations": 0.062, "bonds_along_the_face": 0.125, "share_with_under_four_bonds": 0.0}, "largest_force_left_ev_angstrom": 0.105, "quench_ps": 14.1, "structure_from_learned_potential": {"lattice_angstrom": [[11.361, 0.0, 0.0], [0.0, 11.361, 0.0], [0.0, 0.0, 30.484]], "sites_fractional": [["Ge", 0.9737, 0.9926, 0.4649], ["Ge", 0.2662, 0.2654, 0.4753], ["Ge", 0.9973, 0.4737, 0.4643], ["Ge", 0.26, 0.7694, 0.4617], ["Ge", 0.4804, 0.9591, 0.4721], ["Ge", 0.7829, 0.2706, 0.4672], ["Ge", 0.4811, 0.4794, 0.4737], ["Ge", 0.7677, 0.7776, 0.4664], ["Ge", 0.1353, 0.3647, 0.4189], ["Ge", 0.3807, 0.1233, 0.4282], ["Ge", 0.1264, 0.8895, 0.4196], ["Ge", 0.3774, 0.6219, 0.4222], ["Ge", 0.6265, 0.3762, 0.425], ["Ge", 0.8721, 0.1282, 0.4163], ["Ge", 0.6232, 0.875, 0.419], ["Ge", 0.8778, 0.6244, 0.4239], ["Ge", 0.0031, 0.2488, 0.3722], ["Ge", 0.2553, 0.0098, 0.3748], ["Ge", 0.0019, 0.7524, 0.3755], ["Ge", 0.2523, 0.5004, 0.374], ["Ge", 0.5028, 0.2478, 0.3773], ["Ge", 0.746, 0.0012, 0.3722], ["Ge", 0.5006, 0.7456, 0.3738], ["Ge", 0.7492, 0.5017, 0.376], ["Ge", 0.125, 0.125, 0.3261], ["Ge", 0.375, 0.375, 0.3261], ["Ge", 0.125, 0.625, 0.3261], ["Ge", 0.375, 0.875, 0.3261], ["Ge", 0.625, 0.125, 0.3261], ["Ge", 0.875, 0.375, 0.3261], ["Ge", 0.625, 0.625, 0.3261], ["Ge", 0.875, 0.875, 0.3261], ["Ge", 0.0, 0.0, 0.2795], ["Ge", 0.25, 0.25, 0.2795], ["Ge", 0.0, 0.5, 0.2795], ["Ge", 0.25, 0.75, 0.2795], ["Ge", 0.5, 0.0, 0.2795], ["Ge", 0.75, 0.25, 0.2795], ["Ge", 0.5, 0.5, 0.2795], ["Ge", 0.75, 0.75, 0.2795], ["Ge", 0.125, 0.375, 0.2329], ["Ge", 0.375, 0.125, 0.2329], ["Ge", 0.125, 0.875, 0.2329], ["Ge", 0.375, 0.625, 0.2329], ["Ge", 0.625, 0.375, 0.2329], ["Ge", 0.875, 0.125, 0.2329], ["Ge", 0.625, 0.875, 0.2329], ["Ge", 0.875, 0.625, 0.2329], ["Ge", 0.0, 0.25, 0.1863], ["Ge", 0.25, 0.0, 0.1863], ["Ge", 0.0, 0.75, 0.1863], ["Ge", 0.25, 0.5, 0.1863], ["Ge", 0.5, 0.25, 0.1863], ["Ge", 0.75, 0.0, 0.1863], ["Ge", 0.5, 0.75, 0.1863], ["Ge", 0.75, 0.5, 0.1863], ["Ge", 0.125, 0.125, 0.1398], ["Ge", 0.375, 0.375, 0.1398], ["Ge", 0.125, 0.625, 0.1398], ["Ge", 0.375, 0.875, 0.1398], ["Ge", 0.625, 0.125, 0.1398], ["Ge", 0.875, 0.375, 0.1398], ["Ge", 0.625, 0.625, 0.1398], ["Ge", 0.875, 0.875, 0.1398], ["Ge", 0.0068, 0.9959, 0.0963], ["Ge", 0.2522, 0.2574, 0.0889], ["Ge", 0.9985, 0.4984, 0.0917], ["Ge", 0.2535, 0.7453, 0.0927], ["Ge", 0.5011, 0.0054, 0.0912], ["Ge", 0.7485, 0.2522, 0.0912], ["Ge", 0.4963, 0.4994, 0.0924], ["Ge", 0.7468, 0.754, 0.0964], ["Ge", 0.1174, 0.3801, 0.0399], ["Ge", 0.3965, 0.1444, 0.0416], ["Ge", 0.1275, 0.8723, 0.0476], ["Ge", 0.3572, 0.606, 0.0454], ["Ge", 0.6299, 0.3878, 0.0437], ["Ge", 0.8799, 0.117, 0.052], ["Ge", 0.6277, 0.8743, 0.0475], ["Ge", 0.8695, 0.6322, 0.0508], ["Ge", 0.005, 0.2207, 0.9991], ["Ge", 0.2433, 0.0245, 0.0074], ["Ge", 0.9645, 0.7781, 0.0041], ["Ge", 0.1792, 0.5443, 0.9875], ["Ge", 0.5314, 0.2735, 0.9846], ["Ge", 0.8123, 0.9438, 0.011], ["Ge", 0.4973, 0.7358, 0.0089], ["Ge", 0.723, 0.5487, 0.0003], ["Be", 0.4627, 0.8613, 0.6022], ["Be", 0.5329, 0.042, 0.9012], ["Hf", 0.5672, 0.3094, 0.8749], ["O", 0.7425, 0.0019, 0.6542], ["Be", 0.4697, 0.3794, 0.6719], ["O", 0.088, 0.4932, 0.5123], ["O", 0.8125, 0.1356, 0.7136], ["O", 0.0537, 0.3166, 0.8621], ["O", 0.2502, 0.4507, 0.8449], ["Be", 0.5257, 0.1847, 0.7727], ["O", 0.8658, 0.8352, 0.693], ["O", 0.4444, 0.3433, 0.9455], ["Hf", 0.4042, 0.8286, 0.6964], ["O", 0.9592, 0.5153, 0.5824], ["Be", 0.1022, 0.8244, 0.82], ["O", 0.6584, 0.6301, 0.8604], ["O", 0.6016, 0.0719, 0.7865], ["O", 0.1957, 0.2173, 0.686], ["Be", 0.1948, 0.9686, 0.7103], ["Be", 0.3184, 0.3869, 0.9354], ["O", 0.5169, 0.2859, 0.8097], ["Hf", 0.2231, 0.4762, 0.7154], ["Be", 0.2965, 0.0705, 0.7836], ["O", 0.6855, 0.2561, 0.6466], ["O", 0.826, 0.9904, 0.9548], ["Be", 0.171, 0.766, 0.7568], ["O", 0.2939, 0.8131, 0.9007], ["O", 0.17, 0.4986, 0.6494], ["Hf", 0.0653, 0.1528, 0.5651], ["Be", 0.8709, 0.912, 0.5775], ["O", 0.5757, 0.1424, 0.58], ["O", 0.2793, 0.2205, 0.8455], ["Be", 0.8266, 0.0963, 0.5403], ["O", 0.6683, 0.6719, 0.6817], ["O", 0.8974, 0.0501, 0.875], ["O", 0.0481, 0.1291, 0.8131], ["Hf", 0.705, 0.8238, 0.6492], ["O", 0.0681, 0.9141, 0.9408], ["Hf", 0.2531, 0.6495, 0.6278], ["Hf", 0.7051, 0.9947, 0.834], ["O", 0.8928, 0.3714, 0.4892], ["Hf", 0.0268, 0.3125, 0.7974], ["Be", 0.66, 0.6397, 0.5367], ["O", 0.3737, 0.5128, 0.7745], ["O", 0.4027, 0.981, 0.592], ["Hf", 0.1422, 0.7589, 0.9178], ["O", 0.3518, 0.0102, 0.8248], ["Be", 0.9155, 0.567, 0.9361], ["O", 0.7989, 0.7037, 0.8049], ["O", 0.8019, 0.5112, 0.955], ["Hf", 0.9968, 0.8672, 0.6469], ["O", 0.5516, 0.9731, 0.5236], ["O", 0.0119, 0.2059, 0.7409], ["Hf", 0.7862, 0.1439, 0.9194], ["Be", 0.0253, 0.0949, 0.86], ["O", 0.7818, 0.8441, 0.865], ["Hf", 0.3672, 0.189, 0.6948], ["O", 0.4728, 0.1539, 0.8843], ["Be", 0.5304, 0.5837, 0.8595], ["O", 0.7194, 0.1859, 0.8563], ["Hf", 0.7637, 0.5292, 0.7068], ["Be", 0.0287, 0.4353, 0.5524], ["O", 0.8493, 0.4952, 0.6479], ["O", 0.848, 0.8053, 0.6094], ["O", 0.6546, 0.5469, 0.7611], ["O", 0.7188, 0.5648, 0.5727], ["Be", 0.366, 0.8936, 0.9374], ["O", 0.6097, 0.3442, 0.5706], ["O", 0.9293, 0.5451, 0.8848], ["O", 0.0443, 0.5128, 0.9538], ["O", 0.1911, 0.0384, 0.7548], ["O", 0.9359, 0.7306, 0.9462], ["O", 0.1503, 0.6098, 0.7575], ["O", 0.7779, 0.3532, 0.7177], ["Hf", 0.5033, 0.5715, 0.7324], ["Be", 0.1742, 0.2303, 0.883], ["O", 0.8804, 0.1706, 0.581], ["Hf", 0.0122, 0.4168, 0.6377], ["Hf", 0.8224, 0.1546, 0.644], ["O", 0.4556, 0.2681, 0.6434], ["O", 0.9651, 0.0798, 0.5136], ["Be", 0.1231, 0.1226, 0.6567], ["O", 0.4879, 0.4573, 0.868], ["Be", 0.692, 0.7549, 0.8406], ["O", 0.6629, 0.0206, 0.9002], ["O", 0.1883, 0.0983, 0.6103], ["O", 0.963, 0.4862, 0.7984], ["O", 0.3771, 0.1712, 0.7626], ["O", 0.6902, 0.7617, 0.518], ["O", 0.1873, 0.1967, 0.5175], ["Be", 0.3666, 0.1207, 0.8556], ["O", 0.586, 0.8575, 0.8308], ["Hf", 0.9094, 0.8864, 0.9045], ["O", 0.581, 0.4408, 0.6877], ["O", 0.0423, 0.8169, 0.7739], ["O", 0.3743, 0.3746, 0.4945], ["O", 0.7734, 0.9714, 0.5522], ["O", 0.8524, 0.2697, 0.7914], ["Be", 0.6399, 0.2268, 0.5492], ["O", 0.1194, 0.1155, 0.9857], ["O", 0.5683, 0.9103, 0.6947], ["O", 0.0858, 0.9983, 0.6788], ["O", 0.3693, 0.8573, 0.4889], ["Be", 0.8496, 0.2471, 0.7403], ["O", 0.0413, 0.8341, 0.864], ["O", 0.5657, 0.5409, 0.5191], ["O", 0.1587, 0.7002, 0.9822], ["O", 0.25, 0.5967, 0.5686], ["O", 0.1219, 0.1062, 0.8942], ["Hf", 0.4119, 0.853, 0.8478], ["O", 0.9131, 0.2303, 0.9532], ["Hf", 0.6745, 0.0352, 0.7255], ["O", 0.1916, 0.355, 0.7682], ["O", 0.0494, 0.4119, 0.7068], ["O", 0.4146, 0.8357, 0.9801], ["Be", 0.3039, 0.0282, 0.6215], ["O", 0.7331, 0.1895, 0.5137], ["O", 0.5709, 0.1964, 0.7202], ["Be", 0.6598, 0.8925, 0.5473], ["Be", 0.1418, 0.0338, 0.9355], ["Be", 0.5036, 0.0405, 0.5661], ["Be", 0.076, 0.1032, 0.7657], ["Hf", 0.1136, 0.4611, 0.8935], ["Be", 0.6574, 0.3067, 0.6953], ["Be", 0.8333, 0.5398, 0.599], ["O", 0.9062, 0.619, 0.7322], ["Hf", 0.3431, 0.3411, 0.804], ["Hf", 0.2734, 0.6119, 0.8197], ["O", 0.6443, 0.2392, 0.9436], ["O", 0.1652, 0.704, 0.498], ["Be", 0.7691, 0.2851, 0.828], ["O", 0.7239, 0.3964, 0.851], ["O", 0.4605, 0.9323, 0.9026], ["O", 0.2341, 0.7877, 0.8083], ["O", 0.988, 0.9719, 0.5941], ["O", 0.4657, 0.7368, 0.7455], ["O", 0.2775, 0.0, 0.9519], ["Be", 0.5723, 0.252, 0.6129], ["O", 0.1167, 0.7491, 0.6378], ["O", 0.237, 0.8349, 0.7192], ["O", 0.0661, 0.3275, 0.5801], ["O", 0.3917, 0.7771, 0.633], ["O", 0.5975, 0.8428, 0.5944], ["Hf", 0.8766, 0.7919, 0.7568], ["O", 0.3309, 0.0134, 0.6759], ["O", 0.4247, 0.6701, 0.8447], ["O", 0.1534, 0.6294, 0.8717], ["O", 0.3445, 0.6035, 0.6879], ["Hf", 0.811, 0.546, 0.8375], ["Be", 0.1742, 0.5996, 0.5279], ["Be", 0.0676, 0.2673, 0.7018], ["O", 0.3699, 0.3725, 0.7073], ["Be", 0.0082, 0.5588, 0.7583], ["O", 0.2734, 0.5155, 0.9426], ["O", 0.8881, 0.8682, 0.4812], ["O", 0.9944, 0.2327, 0.6552], ["Be", 0.6298, 0.4671, 0.5586], ["O", 0.6089, 0.6464, 0.9822], ["O", 0.2093, 0.3201, 0.9203], ["O", 0.7791, 0.9398, 0.7724]]}, "structure_after_r2scan": {"lattice_angstrom": [[11.361, 0.0, 0.0], [0.0, 11.361, 0.0], [0.0, 0.0, 30.484]], "sites_fractional": [["Ge", 0.9717, 0.991, 0.4629], ["Ge", 0.2625, 0.2621, 0.4742], ["Ge", 0.9939, 0.4699, 0.4626], ["Ge", 0.2556, 0.7665, 0.4601], ["Ge", 0.4788, 0.9549, 0.4697], ["Ge", 0.7792, 0.2678, 0.465], ["Ge", 0.478, 0.4764, 0.4727], ["Ge", 0.767, 0.7748, 0.4643], ["Ge", 0.1339, 0.3632, 0.418], ["Ge", 0.3793, 0.1218, 0.4275], ["Ge", 0.1246, 0.8881, 0.418], ["Ge", 0.3755, 0.6196, 0.4217], ["Ge", 0.6237, 0.3749, 0.4237], ["Ge", 0.8708, 0.1271, 0.4147], ["Ge", 0.6224, 0.8721, 0.4175], ["Ge", 0.877, 0.6222, 0.4231], ["Ge", 0.0024, 0.2481, 0.3715], ["Ge", 0.2547, 0.0087, 0.3742], ["Ge", 0.0002, 0.7513, 0.3749], ["Ge", 0.251, 0.499, 0.3735], ["Ge", 0.5008, 0.2463, 0.3765], ["Ge", 0.7449, 0.9997, 0.3716], ["Ge", 0.4984, 0.7435, 0.3732], ["Ge", 0.7484, 0.5006, 0.3753], ["Ge", 0.125, 0.125, 0.3261], ["Ge", 0.375, 0.375, 0.3261], ["Ge", 0.125, 0.625, 0.3261], ["Ge", 0.375, 0.875, 0.3261], ["Ge", 0.625, 0.125, 0.3261], ["Ge", 0.875, 0.375, 0.3261], ["Ge", 0.625, 0.625, 0.3261], ["Ge", 0.875, 0.875, 0.3261], ["Ge", 0.0, 0.0, 0.2795], ["Ge", 0.25, 0.25, 0.2795], ["Ge", 0.0, 0.5, 0.2795], ["Ge", 0.25, 0.75, 0.2795], ["Ge", 0.5, 0.0, 0.2795], ["Ge", 0.75, 0.25, 0.2795], ["Ge", 0.5, 0.5, 0.2795], ["Ge", 0.75, 0.75, 0.2795], ["Ge", 0.125, 0.375, 0.2329], ["Ge", 0.375, 0.125, 0.2329], ["Ge", 0.125, 0.875, 0.2329], ["Ge", 0.375, 0.625, 0.2329], ["Ge", 0.625, 0.375, 0.2329], ["Ge", 0.875, 0.125, 0.2329], ["Ge", 0.625, 0.875, 0.2329], ["Ge", 0.875, 0.625, 0.2329], ["Ge", 0.0, 0.25, 0.1863], ["Ge", 0.25, 0.0, 0.1863], ["Ge", 0.0, 0.75, 0.1863], ["Ge", 0.25, 0.5, 0.1863], ["Ge", 0.5, 0.25, 0.1863], ["Ge", 0.75, 0.0, 0.1863], ["Ge", 0.5, 0.75, 0.1863], ["Ge", 0.75, 0.5, 0.1863], ["Ge", 0.125, 0.125, 0.1398], ["Ge", 0.375, 0.375, 0.1398], ["Ge", 0.125, 0.625, 0.1398], ["Ge", 0.375, 0.875, 0.1398], ["Ge", 0.625, 0.125, 0.1398], ["Ge", 0.875, 0.375, 0.1398], ["Ge", 0.625, 0.625, 0.1398], ["Ge", 0.875, 0.875, 0.1398], ["Ge", 0.0023, 0.0002, 0.0959], ["Ge", 0.252, 0.2571, 0.0883], ["Ge", 0.9959, 0.4988, 0.0917], ["Ge", 0.2513, 0.7474, 0.0932], ["Ge", 0.4995, 0.0058, 0.0909], ["Ge", 0.7457, 0.2532, 0.091], ["Ge", 0.4935, 0.4999, 0.0919], ["Ge", 0.7472, 0.7532, 0.0956], ["Ge", 0.11, 0.3745, 0.0393], ["Ge", 0.3917, 0.1413, 0.0392], ["Ge", 0.1238, 0.8745, 0.0487], ["Ge", 0.3536, 0.6079, 0.0449], ["Ge", 0.6266, 0.3884, 0.0421], ["Ge", 0.8704, 0.1139, 0.0501], ["Ge", 0.6262, 0.8743, 0.047], ["Ge", 0.8718, 0.6331, 0.0484], ["Ge", 0.9971, 0.2128, 0.9972], ["Ge", 0.2371, 0.0208, 0.0067], ["Ge", 0.9789, 0.7708, 0.0001], ["Ge", 0.1634, 0.5351, 0.9853], ["Ge", 0.5253, 0.2744, 0.9818], ["Ge", 0.8134, 0.9344, 0.0098], ["Ge", 0.4964, 0.7353, 0.0085], ["Ge", 0.7206, 0.5493, 0.9994], ["Be", 0.4605, 0.8532, 0.6004], ["Be", 0.5252, 0.0309, 0.9002], ["Hf", 0.5595, 0.298, 0.8726], ["O", 0.7389, 0.9942, 0.6509], ["Be", 0.4646, 0.3717, 0.6672], ["O", 0.086, 0.489, 0.5099], ["O", 0.8052, 0.1233, 0.7122], ["O", 0.0434, 0.3043, 0.8602], ["O", 0.2336, 0.4435, 0.8436], ["Be", 0.5167, 0.1717, 0.7703], ["O", 0.8644, 0.827, 0.6899], ["O", 0.438, 0.3412, 0.9412], ["Hf", 0.4027, 0.8021, 0.6952], ["O", 0.9627, 0.5139, 0.5812], ["Be", 0.0916, 0.8198, 0.8178], ["O", 0.6419, 0.6156, 0.8549], ["O", 0.5929, 0.059, 0.7833], ["O", 0.1929, 0.2103, 0.6841], ["Be", 0.1969, 0.9594, 0.7073], ["Be", 0.3082, 0.3834, 0.9333], ["O", 0.5104, 0.2701, 0.8075], ["Hf", 0.2176, 0.4663, 0.715], ["Be", 0.2914, 0.0603, 0.781], ["O", 0.6784, 0.2441, 0.6433], ["O", 0.8146, 0.98, 0.9529], ["Be", 0.1634, 0.76, 0.755], ["O", 0.2839, 0.8021, 0.8996], ["O", 0.168, 0.493, 0.6486], ["Hf", 0.0601, 0.1461, 0.5646], ["Be", 0.8686, 0.9087, 0.5752], ["O", 0.5701, 0.1363, 0.5761], ["O", 0.272, 0.212, 0.8456], ["Be", 0.8227, 0.092, 0.5382], ["O", 0.675, 0.661, 0.6764], ["O", 0.8878, 0.0387, 0.8731], ["O", 0.0406, 0.1152, 0.8113], ["Hf", 0.7035, 0.8152, 0.6462], ["O", 0.0543, 0.9026, 0.9405], ["Hf", 0.2504, 0.6411, 0.625], ["Hf", 0.6946, 0.9826, 0.8317], ["O", 0.8879, 0.3691, 0.4858], ["Hf", 0.021, 0.3003, 0.7952], ["Be", 0.6603, 0.6344, 0.5349], ["O", 0.3595, 0.5034, 0.7729], ["O", 0.3998, 0.9724, 0.5897], ["Hf", 0.1303, 0.7508, 0.9146], ["O", 0.3437, 0.0009, 0.8229], ["Be", 0.9035, 0.5635, 0.9335], ["O", 0.787, 0.6917, 0.8008], ["O", 0.7897, 0.5073, 0.9523], ["Hf", 0.9952, 0.8604, 0.6441], ["O", 0.5493, 0.9661, 0.521], ["O", 0.0077, 0.1939, 0.7388], ["Hf", 0.7782, 0.1326, 0.9177], ["Be", 0.0169, 0.0817, 0.8584], ["O", 0.7708, 0.8299, 0.8619], ["Hf", 0.365, 0.1811, 0.6929], ["O", 0.4671, 0.1421, 0.882], ["Be", 0.5134, 0.5694, 0.854], ["O", 0.71, 0.1745, 0.8542], ["Hf", 0.7584, 0.5175, 0.7033], ["Be", 0.032, 0.4335, 0.5517], ["O", 0.8463, 0.4795, 0.6447], ["O", 0.8466, 0.8006, 0.6056], ["O", 0.6496, 0.5264, 0.7576], ["O", 0.7213, 0.5568, 0.5695], ["Be", 0.356, 0.8841, 0.9363], ["O", 0.6057, 0.3388, 0.5675], ["O", 0.9148, 0.536, 0.8818], ["O", 0.0311, 0.5042, 0.9514], ["O", 0.1862, 0.0271, 0.7524], ["O", 0.9255, 0.7198, 0.943], ["O", 0.1412, 0.6021, 0.7553], ["O", 0.7722, 0.3393, 0.7136], ["Hf", 0.4943, 0.5476, 0.7313], ["Be", 0.1642, 0.2207, 0.8827], ["O", 0.8739, 0.1648, 0.5792], ["Hf", 0.0112, 0.408, 0.6362], ["Hf", 0.8182, 0.1474, 0.6429], ["O", 0.4494, 0.2598, 0.6399], ["O", 0.9622, 0.0771, 0.5113], ["Be", 0.124, 0.1139, 0.6548], ["O", 0.4675, 0.4395, 0.8581], ["Be", 0.6791, 0.7421, 0.8371], ["O", 0.6548, 0.0076, 0.8978], ["O", 0.1871, 0.0924, 0.6079], ["O", 0.9555, 0.4748, 0.7954], ["O", 0.3707, 0.1612, 0.7603], ["O", 0.6895, 0.7557, 0.5152], ["O", 0.1835, 0.1903, 0.5152], ["Be", 0.3579, 0.1099, 0.8545], ["O", 0.5741, 0.846, 0.8284], ["Hf", 0.8943, 0.8741, 0.9028], ["O", 0.5775, 0.4309, 0.6828], ["O", 0.033, 0.8096, 0.7714], ["O", 0.3705, 0.3724, 0.4919], ["O", 0.7723, 0.965, 0.548], ["O", 0.8448, 0.2604, 0.7893], ["Be", 0.6361, 0.2217, 0.5465], ["O", 0.1105, 0.1065, 0.984], ["O", 0.5651, 0.8935, 0.6911], ["O", 0.0869, 0.9884, 0.6757], ["O", 0.3652, 0.8563, 0.4854], ["Be", 0.84, 0.2362, 0.7385], ["O", 0.0322, 0.8303, 0.8621], ["O", 0.563, 0.5374, 0.5178], ["O", 0.1363, 0.6936, 0.9807], ["O", 0.2477, 0.5887, 0.5656], ["O", 0.1126, 0.0952, 0.8932], ["Hf", 0.4009, 0.8427, 0.8468], ["O", 0.907, 0.2189, 0.9504], ["Hf", 0.6666, 0.0227, 0.7228], ["O", 0.1881, 0.3449, 0.7672], ["O", 0.0462, 0.3998, 0.7048], ["O", 0.4079, 0.827, 0.9784], ["Be", 0.3019, 0.0202, 0.62], ["O", 0.7299, 0.1848, 0.5109], ["O", 0.5626, 0.1854, 0.7169], ["Be", 0.6578, 0.8861, 0.5451], ["Be", 0.1297, 0.0237, 0.9354], ["Be", 0.4995, 0.032, 0.5636], ["Be", 0.0709, 0.0906, 0.7639], ["Hf", 0.098, 0.4513, 0.8913], ["Be", 0.6507, 0.2952, 0.6917], ["Be", 0.835, 0.5315, 0.5968], ["O", 0.9001, 0.6085, 0.7289], ["Hf", 0.3391, 0.3354, 0.8062], ["Hf", 0.2568, 0.6032, 0.8181], ["O", 0.6361, 0.231, 0.9413], ["O", 0.16, 0.7028, 0.4964], ["Be", 0.76, 0.2733, 0.8258], ["O", 0.713, 0.385, 0.8482], ["O", 0.4499, 0.9234, 0.9011], ["O", 0.2228, 0.7803, 0.8066], ["O", 0.9853, 0.9688, 0.5917], ["O", 0.4727, 0.7161, 0.7434], ["O", 0.2656, 0.9881, 0.9511], ["Be", 0.5661, 0.2438, 0.6099], ["O", 0.1157, 0.7436, 0.6338], ["O", 0.2366, 0.8242, 0.7177], ["O", 0.0634, 0.3218, 0.5778], ["O", 0.3902, 0.7658, 0.6295], ["O", 0.5955, 0.8358, 0.591], ["Hf", 0.8683, 0.7812, 0.7538], ["O", 0.3266, 0.0081, 0.6734], ["O", 0.4097, 0.6592, 0.8425], ["O", 0.1367, 0.6218, 0.869], ["O", 0.3437, 0.6027, 0.6863], ["Hf", 0.7992, 0.5344, 0.8336], ["Be", 0.1702, 0.5965, 0.5258], ["Be", 0.0644, 0.2562, 0.7], ["O", 0.3692, 0.3707, 0.7042], ["Be", 0.0003, 0.5501, 0.7563], ["O", 0.2612, 0.5122, 0.9409], ["O", 0.8905, 0.8627, 0.4762], ["O", 0.9928, 0.2219, 0.6526], ["Be", 0.6282, 0.4619, 0.5566], ["O", 0.6048, 0.6455, 0.9815], ["O", 0.1987, 0.3139, 0.9193], ["O", 0.7692, 0.9269, 0.7693]]}, "definitions": "The barrier for holes is the channel's valence edge less the insulator's, and that for electrons is the insulator's conduction edge less the channel's. By our own rule, the glass's valence edge passes over one filled level for every 20 anions, which in oxides usually puts it 0.2 to 0.7 eV under the highest, and with nitrogen can put it further. Its conduction edge passes over up to as many empty levels that are spread over fewer than ten atoms.", "run_times": ["r²SCAN and HSE06 on the channel's crystal in our DFT code (8 atoms): 44 s on 16 vCPUs (Intel Xeon).", "melt, quench and vibrations of the glass with PET-MAD, 6 runs (120 atoms): 1,316 to 4,186 s each on 4 vCPUs (AMD EPYC, Intel Xeon).", "r²SCAN relaxation of the glass in our DFT code, 6 runs (120 atoms): 196 to 1,055 s each on 16 vCPUs (AMD EPYC, Intel Xeon).", "levels of the glass in our DFT code, once with HSE06 and twice with dielectric-dependent PBE0, 6 runs (120 atoms): 458 to 954 s each on 16 vCPUs (AMD EPYC, Intel Xeon).", "melt and quench of the insulator on the channel with PET-MAD, 10 runs (248 atoms): 829 to 1,494 s each on 16 vCPUs (AMD EPYC, Intel Xeon).", "r²SCAN relaxation of the stack in our DFT code, 10 runs (248 atoms): 217 to 675 s each on 16 vCPUs (AMD EPYC, Intel Xeon)."]}